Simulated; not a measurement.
{"formula": "Hf2Zr2O", "space_group": "P4/mmm", "property": "Bader charges", "method": {"name": "r²SCAN, with Bader's analysis of the density", "program": "our DFT code", "known_error": "In our tests on over 100 crystals, our DFT code's and VASP's mean charges of an element differed by 0.01 e in the median, and by about 0.3 e at most, in perchlorates, where our DFT code's match a calculation with all the electrons."}, "notes": ["Sites are numbered by element in the order of the structure's list, and are given only where an element's atoms differ by 0.05 e or more.", "A Bader charge is not an oxidation state: in a salt it's usually smaller, and in an alloy it also counts how the atoms share the space.", "Our own script averages the atoms' charges, and gives any maximum of the density on a bond between two like atoms of a non-metal or metalloid to those atoms.", "Electrons between the atoms, as in an electride, count as an atom's unless the density has a maximum there.", "The values leave out spin–orbit coupling."], "values": {"mean_charges_e": {"Hf": 0.08, "Zr": 0.7, "O": -1.55}, "charges_of_unlike_sites_e": {"Hf1": 0.43, "Hf2": -0.28}, "mean_basin_volumes_Å3": {"Hf": 22.5, "Zr": 18.6, "O": 10.2}}, "structure": {"cell": {"a": 4.562, "c": 4.44}, "sites": [["Hf", "1a", 0, 0, 0], ["Hf", "1c", 0.5, 0.5, 0], ["Zr", "2e", 0, 0.5, 0.5], ["O", "1b", 0, 0, 0.5]], "relaxed_in": "r²SCAN", "starting_structure": "a calculated one from the Alexandria database"}, "ground_state": {"method": "r²SCAN", "program": "our DFT code", "energy_above_hull_meV_per_atom": 55, "magnetic_order": "none"}, "run_times": {"this_property": ["Our DFT code, r²SCAN single point with Bader charges (5 atoms, 972 k-points): 26 s on 4 vCPUs (AMD EPYC)."]}}